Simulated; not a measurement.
{"step": "Nb(N(CH3)2)4* → Nb(N(CH3)2)3* + N(CH3)2*", "face": "NbSi₂(10-12)", "about": "Part of a network of reactions for the thermal atomic layer deposition of NbSi2 on itself. The slab was cut from the crystal at rev-vdW-DF2's lattice (a = 4.810, c = 6.607 Å), and is 7.6 Å thick, with its lowest 52% of atoms held and Si outermost. In rev-vdW-DF2 it had the lowest surface energy, by only 1 to 3%, of 24 endings of 6 low-index faces that aren't polar, each in its smallest cell, at chemical potentials midway between those of the film's equilibria with its two neighbouring solids. In rev-vdW-DF2's tests of this slab with Cl, CO and an adatom, a finer k-mesh than the energies' moved an energy of adsorption by up to 0.006 eV (0.5%), a wider cell (where the site was the same) by 0.01 eV (1.0%), and more held layers by 0.03 eV (2.5%), where the percentages are of those energies' mean size.", "method": "Plane-wave PAW DFT in our DFT code. rev-vdW-DF2 made the structures and vibrations, from starts that learned potentials proposed, and r²SCAN+rVV10, optB88-vdW and RPBE are single points on those structures. optB88-vdW is close kin to rev-vdW-DF2, so their agreement shows little, and RPBE has no dispersion, so it binds large fragments too weakly. A star marks what is adsorbed. Each fragment is alone in its cell on a clean face, where a film that grows is crowded and rough. Energies are electronic, with no zero-point energy unless they say so. The slab is Nb36Si80, with its lowest 60 atoms held, in a cell of 2.05 nm² by 25 Å, with a dipole correction. Its k-mesh is 2×2 shifted for structures and 2×2 shifted for energies, which are extrapolated from a Gaussian smearing of 0.2 eV. Each energy had a search for lower electronic states. rev-vdW-DF2's also tested for a magnet, and the other methods have spin only where it found one. Wavenumbers are with the slab held still, so by the reduced mass the stretch of a bond to one of its atoms is too low, by up to about half where that atom is much the lighter. Reactants and products are each at their lowest found, and apart, from runs that aren't among those timed here. Atoms count as bonded within 1.22 times the sum of their covalent radii plus 0.1 Å, and hollows of different stacking aren't told apart.", "search": "The learned potential PET-MAD began 18 scans and 40 guesses with the bonds half made, and refined the lowest, which it also tried at 24 other places. Another learned potential climbed from 32 copies of the lowest tops. DFT tried 3 of the lowest paths, and a lower one may exist. Moves between sites and conformers are taken to be faster than the step. One calculator jumped between all these structures, which is the likely cause of any warning on its trajectory's energy.", "known_errors": ["Against 15 barriers of small molecules on Ru, Rh, Ir and NiAl, derived from measurements (three are those of functionals that match molecular beams, one of them RPBE), the mean absolute error was 0.41 eV (46% of the mean size) in rev-vdW-DF2, 0.50 (55%) in r²SCAN+rVV10, 0.35 (39%) in optB88-vdW and 0.16 (18%) in RPBE. On average rev-vdW-DF2 put the 7 from the gas 0.56 eV (77%) too low, the 5 splittings on the surface 0.29 eV (31%) too low and the 3 recombinations 0.28 eV (22%) too high. In rev-vdW-DF2, 29 differences between them of over 0.2 eV (0.87 on average) were 58% off, and 86% had the right sign. So rev-vdW-DF2 missed our pass mark (0.2 eV and 25%, with differences under 50% off and 85% right in sign). RPBE met it. Trends between faces are barely tested. No measured case had a halogen, a precursor or a large ligand, or was on Mo or a silicide.", "In all 26 whole reactions that were checked against tabulated enthalpies (of metal halides, carbonyls and RuO₄), all four methods put the way from the gaseous precursor to the film too far uphill, by a mean 1.6 to 1.9 eV a molecule (47% to 57% of the mean size). Their spread doesn't show this error, and how it's shared among the steps is unknown.", "A random 162 steps were searched again on PET-MAD alone, about three times as hard and from another seed. In rev-vdW-DF2 its top was over 0.1 eV lower (about 14% of a typical barrier) in 24, and that much higher in 11. Only 10 of the lower ones were converged saddles that lead to the products, and those were at most 0.5 eV lower.", "As a test of the program alone, VASP made r²SCAN+rVV10 single points on the same structures for 1099 steps of smaller fragments without spin. Its barriers differed from our DFT code's by a mean 0.004 eV (0.6% of their mean size), and by at most 0.03."], "outcome": "The top is a saddle that was converged on DFT's forces, with a negative curvature along its mode. DFT relaxations from its two sides gave the structures before and after it. Those could stop at 0.05 eV/Å, so either may be a shelf and no true minimum.", "top_above_the_reactants_eV": {"rev-vdW-DF2": 0.31, "r²SCAN+rVV10": 0.35, "optB88-vdW": 0.32, "RPBE": 0.43, "range": "0.12 eV, 34% of their mean size (0.04 eV without RPBE)"}, "reaction_energy_eV": {"rev-vdW-DF2": -2.06, "r²SCAN+rVV10": -2.14, "optB88-vdW": -1.91, "RPBE": -2.11, "range": "0.23 eV, 11% of their mean size (0.23 eV without RPBE)", "signs": "agree"}, "rates": {"about": "By transition-state theory, at kT/h over the highest in free energy of the top and the two sides, with no tunnelling, diffusion or count of equivalent paths. Where two fragments meet, a constant is per site, and is to be multiplied by both coverages. The adsorbate's atoms vibrate harmonically on a rigid slab, with imaginary modes and those under 50 cm⁻¹ raised to that, which understates the entropy of what is loosely bound.", "°C": [200, 300, 400], "forward": {"rev-vdW-DF2_zero_point_change_to_the_top_eV": -0.02, "rev-vdW-DF2_prefactor_over_the_top_at_300_°C_per_s": "5.8e+12", "log10_rate_constant_per_s": {"rev-vdW-DF2": [9.6, 10.2, 10.6], "r²SCAN+rVV10": [9.2, 9.9, 10.3], "optB88-vdW": [9.5, 10.1, 10.5], "RPBE": [8.4, 9.2, 9.7], "range": [1.2, 1.0, 0.9], "range_without_RPBE": [0.4, 0.3, 0.3]}}, "backward": {"rev-vdW-DF2_zero_point_change_to_the_top_eV": 0.0, "rev-vdW-DF2_prefactor_over_the_top_at_300_°C_per_s": "1.7e+12", "log10_rate_constant_per_s": {"rev-vdW-DF2": [-13.0, -8.6, -5.5], "r²SCAN+rVV10": [-14.3, -9.6, -6.4], "optB88-vdW": [-11.5, -7.3, -4.4], "RPBE": [-14.8, -10.1, -6.8], "range": [3.3, 2.8, 2.4], "range_without_RPBE": [2.8, 2.3, 2.0]}}}, "in_rev-vdW-DF2": {"apart": {"Nb(N(CH3)2)4*": "Nb to 1 Nb and 2 Si; N to 1 Si (×2)", "Nb(N(CH3)2)3*": "Nb to 2 Nb and 5 Si; N to 1 Si (×2)", "N(CH3)2*": "N to 1 Nb and 1 Si"}, "along_the_path": {"before": {"eV_against_the_top_on_the_structures_mesh": -0.22, "parting_Nb1–N24_Å": 2.35, "bonded": "Nb to 1 Nb and 2 Si; N to 1 Si (×2)"}, "top": {"eV_against_the_top_on_the_structures_mesh": 0.0, "parting_Nb1–N24_Å": 2.94, "bonded": "Nb to 2 Nb and 2 Si; N to 1 Si (×2)"}, "after": {"eV_against_the_top_on_the_structures_mesh": -0.63, "parting_Nb1–N24_Å": 3.84, "bonded": "Nb to 2 Nb and 2 Si; N to 1 Nb and 1 Si; N to 1 Si"}}, "at_the_top": {"bonds_to_the_slab_Å": {"Nb1–Si(s)": [2.87, 2.91], "Nb1–Nb(s)": [2.92, 3.67], "N24–Si(s)": [1.8], "N33–Si(s)": [1.92]}, "own_bonds_Å": {"Nb1–N6": 2.0, "C2–N6": 1.46, "N6–C7": 1.46, "Nb1–N15": 2.0, "C11–N15": 1.45, "N15–C16": 1.47, "C20–N24": 1.47, "N24–C25": 1.47, "Nb1–N33": 2.28, "C29–N33": 1.48, "N33–C34": 1.49}, "bader_charge_e": -0.61, "bader_charges_e": {"Nb1": 1.67, "C2": 0.31, "N6": -1.09, "C7": 0.33, "C11": 0.32, "N15": -1.08, "C16": 0.32, "C20": 0.32, "N24": -1.41, "C25": 0.32, "C29": 0.29, "N33": -1.34, "C34": 0.28}, "work_function_eV": {"clean": 4.98, "with_it": 3.73}, "d_band_centre_of_the_bonded_atoms_when_clean_eV": 0.62, "largest_move_of_a_slab_atom_Å": 0.2, "wavenumbers_cm-1": "176i 48 69 72 79 104 109 118 132 135 155 171 176 197 208 216 221 226 246 254 265 274 275 279 282 289 298 306 325 335 344 349 376 391 428 490 502 537 542 880 912 915 927 997 1017 1019 1028 1047 1052 1071 1071 1089 1097 1100 1108 1109 1116 1128 1129 1190 1214 1215 1223 1375 1377 1378 1384 1398 1399 1402 1405 1407 1409 1410 1418 1421 1423 1426 1433 1434 1436 1440 1442 1451 1453 1458 1464 2861 2867 2878 2886 2893 2900 2900 2906 2906 2913 2925 2929 2948 2961 2967 2981 3002 3003 3004 3011 3012 3026 3035 3036", "structure_Å": "Nb1 0.00 0.00 1.69; C2 -0.62 2.91 2.56; H3 0.17 3.69 2.57; H4 -1.39 3.20 3.31; H5 -1.08 2.91 1.57; N6 -0.06 1.60 2.89; C7 0.45 1.63 4.26; H8 1.06 0.75 4.48; H9 1.06 2.53 4.42; H10 -0.39 1.68 4.99; C11 1.16 -2.73 2.92; H12 0.50 -3.61 2.91; H13 1.82 -2.80 3.80; H14 1.78 -2.78 2.01; N15 0.39 -1.50 2.96; C16 -0.31 -1.43 4.24; H17 -0.98 -0.56 4.30; H18 -0.92 -2.34 4.39; H19 0.40 -1.37 5.08; C20 3.09 1.87 2.26; H21 2.81 1.88 3.33; H22 2.48 2.60 1.72; H23 4.15 2.18 2.20; N24 2.90 0.52 1.72; C25 3.62 -0.48 2.52; H26 3.61 -1.46 2.02; H27 4.67 -0.18 2.66; H28 3.14 -0.58 3.51; C29 -3.03 0.76 2.20; H30 -2.78 1.69 1.67; H31 -4.11 0.58 2.05; H32 -2.83 0.88 3.27; N33 -2.25 -0.37 1.65; C34 -2.80 -1.61 2.27; H35 -2.17 -2.47 2.04; H36 -2.88 -1.48 3.36; H37 -3.81 -1.80 1.87; Nb(s) 0.15 0.66 -1.15; Nb(s) 1.53 -2.27 -0.76; Si(s) -2.12 -0.40 -0.26; Si(s) 2.36 0.05 0.07"}}, "notes": ["Whatever has over nine atoms other than H is in a wider cell than the rest. Each energy is taken against its own cell's clean slab."], "run_times": ["a search for a fragment's poses with the learned potential PET-MAD (153 atoms): 2,002 s on 16 vCPUs (Intel Xeon).", "a search for a step's saddles with the learned potential PET-MAD (153 atoms): 3,117 s on 16 vCPUs (Intel Xeon).", "rev-vdW-DF2 search for a saddle and its ends in our DFT code, with the learned potential PET-MAD choosing the steps (153 atoms): 2,686 s on 16 vCPUs (Intel Xeon).", "rev-vdW-DF2 relaxation of a slab in our DFT code (116 atoms): 73 s on 16 vCPUs (AMD EPYC).", "rev-vdW-DF2 single point on a slab in our DFT code, with a search for lower electronic states, 3 runs (116 to 153 atoms): 48 to 345 s each on 16 vCPUs (AMD EPYC).", "r²SCAN+rVV10 single point on a slab in our DFT code, with a search for lower electronic states, 2 runs (116 to 153 atoms): 135 to 156 s each on 16 vCPUs (AMD EPYC).", "optB88-vdW single point on a slab in our DFT code, with a search for lower electronic states, 2 runs (116 to 153 atoms): 54 s each on 16 vCPUs (AMD EPYC).", "RPBE single point on a slab in our DFT code, with a search for lower electronic states, 2 runs (116 to 153 atoms): 36 to 42 s each on 16 vCPUs (AMD EPYC).", "searches for saddles and their ends with a learned potential, and not DFT (153 atoms): 10 s on one shared H100.", "rev-vdW-DF2 force constants of an adsorbate by finite differences in our DFT code, 7 runs (153 atoms): 863 to 3,156 s each on 16 vCPUs (AMD EPYC, Intel Xeon)."]}